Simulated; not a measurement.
{"formula": "SnTe0.733As0.267", "space_group": "Fm-3m", "property": "random alloy", "of": {"alloy": "SnTe1-xAsx", "x": 0.267}, "method": {"name": "r²SCAN+rVV10 on a special quasirandom cell of 60 atoms, at 0 K and without the entropy of mixing", "program": "The DFT code, and icet 4.0 for the arrangement", "known_error": "We have no test on such alloys, and in our tests on eight alloys of two metals, the mixing energy missed the measured or fitted one by 17 meV per atom on average, and by 48 in Cu–Au."}, "notes": ["Neither end member was found to have moments, and the cell was calculated without spin.", "The distances are means over each shared site's 6 nearest atoms.", "The formation energy is relative to grey Sn, grey As and trigonal Te.", "Our list of phases has no other structure of this formula, so none was compared."], "values": {"mixing_energy_meV_per_atom": 34.1, "interaction_parameter_eV_per_shared_site": 0.349, "formation_energy_eV_per_atom": -0.198, "density_g_per_cm3": 6.6, "volume_Å3_per_atom": 29.21, "volume_above_vegards_law_percent": -0.4, "mean_nearest_neighbour_distances_Å": {"Sn–Te": 3.14, "Sn–As": 2.94}}, "structure": {"cell": {"a": 6.16}, "sites": [["Sn", "4a", 0, 0, 0], [{"Te": 0.733, "As": 0.267}, "4b", 0.5, 0.5, 0.5]], "relaxed_in": "r²SCAN+rVV10", "starting_structure": "one between the relaxed SnTe and SnAs, both begun in the structure of SnTe, which is a measured one from the Crystallography Open Database"}, "ground_state": {"method": "r²SCAN+rVV10", "program": "dft", "energy_above_hull_meV_per_atom": 34}, "notes_on_the_results": {"notes": ["The mixing energy takes the end members on their usual meshes, and would be 34.7 meV per atom with them on the cell's own k-points. In our tests on small cells of metals, the k-points left errors of up to 4 meV per atom in the mixing energy.", "The structure is the supercell's average, in SnTe's symmetry, and the atoms lie up to 0.33 Å from its sites. A learned potential took the relaxation's first steps, and DFT finished it."]}, "run_times": {"this_property": ["r²SCAN+rVV10 single point, 7 runs (2 atoms): from 2 s (11×11×11 k-mesh, light settings) to 14 s (1,920 k-points) on 4 vCPUs, summing to 40 s.", "r²SCAN+rVV10 single point (60 atoms, 4×4×4 k-mesh): 40 min on 16 vCPUs (AMD EPYC).", "r²SCAN+rVV10 relaxation, 3 runs (2 atoms): from 6 s (12×12×12 k-mesh, 5 steps) to 16 s (17×17×17 k-mesh, 4 steps) on 4 vCPUs, summing to 30 s.", "r²SCAN+rVV10 relaxation (60 atoms, 3×3×3 k-mesh, 7 steps): 31 min on 16 vCPUs (AMD EPYC).", "r²SCAN+rVV10 single point with band energies, 4 runs (2 atoms): from 2 s (7×7×7 k-mesh, bands at 11 k-points) to 21 s (7×7×7 k-mesh, bands at 377 k-points) on 4 vCPUs, summing to 38 s.", "r²SCAN+rVV10 single point with density of states (2 atoms, 13×13×13 k-mesh): 4 s on 4 vCPUs (Intel Xeon).", "r²SCAN+rVV10+SOC single point with density of states (2 atoms, 13×13×13 k-mesh): 10 s on 16 vCPUs (Intel Xeon).", "r²SCAN+rVV10+SOC single point with band energies (2 atoms, 13×13×13 k-mesh, bands at 9 k-points): 14 s on 4 vCPUs (Intel Xeon).", "r²SCAN+rVV10+SOC single point with band energies (2 atoms, 13×13×13 k-mesh, with a search for the band edges over many further k-points): 34 s on 16 vCPUs (Intel Xeon).", "The learned potential PET-MAD, first guess at the structure, which DFT may not use (2 atoms): 10 s on 4 vCPUs (Intel Xeon).", "The learned potential PET-MAD, relaxations of the shaken end members, with the choice of their supercell (60 atoms): 33 s on 4 vCPUs (AMD EPYC).", "icet and the learned potential PET-MAD, search for a special quasirandom structure, and its relaxation to start DFT from (60 atoms): 26 s on 4 vCPUs (AMD EPYC).", "Together these used 19 vCPU-hours.", "Of these, the runs added for a random alloy's supercell (methods run: r²SCAN+rVV10, a learned potential) used 19 vCPU-hours.", "A calculation may also rest on runs that weren't added for it.", "Its runs, timed or not, include those on its pure end members."]}}